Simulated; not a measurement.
{"formula": "Cu2TiS3", "space_group": "C2/m", "property": "surface energy and band edges", "of": {"face": "(2 0 -1)", "termination": "S, with S at 0.31 Å and Ti at 0.46 Å beneath it as cut"}, "method": {"name": "r²SCAN on a slab, with HSE06 for the band edges that are marked so", "program": "dft", "known_error": "In our tests on ten faces, ionisation energies were on average 0.4 eV off in HSE06 and 0.8 in r²SCAN, and up to 1.1 and 1.7 too low (MgO), and seven faces' affinities 0.3 and 0.4 eV off on average, and up to 0.9 and 1.2; the surface energy is untested."}, "notes": ["The cut breaks 5.2 Ti–S (2.66 Å) bonds per nm², for the two new faces together.", "The slab is bare and stoichiometric. A learned potential (PET-OMat) chose its cut and starting positions, from which r²SCAN relaxed it, with its middle held. A reconstruction may have been missed.", "The remaining notes are on the crystal's structure and ground state.", "r²SCAN puts Cu's and Ag's filled d levels too high, so such a compound's gap is typically 0.6 to 1.1 eV too narrow, and can close."], "values": {"surface_energy_J_per_m2": 0.2, "ionisation_energy_eV": 5.43, "electron_affinity_eV": 5.01, "ionisation_energy_hse06_eV": 5.87, "electron_affinity_hse06_eV": 4.84, "gap_at_face_eV": 0.41, "tensile_surface_stress_averaged_over_directions_N_per_m": 0.8, "outer_atoms_move_out_from_slab_middle_A": {"S": -0.03}}, "structure": {"cell": {"a": 17.871, "b": 3.605, "c": 6.39, "beta": 93.38}, "sites": [["Cu", "4i", 0.0383, 0, 0.1761], ["Cu", "4i", 0.2952, 0, 0.5455], ["Ti", "4i", 0.3513, 0, 0.946], ["S", "4i", 0.0917, 0, 0.8541], ["S", "4i", 0.2424, 0, 0.2132], ["S", "4i", 0.4179, 0, 0.6464]], "relaxed_in": "r²SCAN", "starting_structure": "a calculated one from the Alexandria database", "slab": {"atoms": 36, "thickness_A": 16.0, "surface_cell": {"a": 3.6, "b": 10.83, "gamma": 80.4}}}, "ground_state": {"method": "r²SCAN", "program": "dft", "energy_above_hull_meV_per_atom": 20, "magnetic_order": "none"}, "run_times": {"this_property": ["The learned potential PET-OMat, first guess at the structure, which DFT may not use (12 atoms): 10 s on 4 vCPUs (Intel Xeon).", "The learned potential PET-OMat, screening and relaxations of candidate slabs, 3 runs (at most 128 atoms): from 53 s (1 face) to 5.2 min (14 faces) on 16 vCPUs (AMD EPYC), summing to 7.1 min.", "r²SCAN relaxation in a fixed cell, 6 runs (cell with vacuum): from 18 s (24 atoms, 21 k-points, 4 steps) to 45 s (60 atoms, 14 k-points, 5 steps) on 16 vCPUs (AMD EPYC), summing to 2.8 min.", "r²SCAN single point, 7 runs (cell with vacuum): from 12 s (24 atoms, 24 k-points) to 44 s (60 atoms, 16 k-points) on 16 vCPUs (AMD EPYC), summing to 2.6 min.", "r²SCAN single point, 5 runs: from 22 s (24 atoms, 15 k-points, cell with vacuum) to 30 s (12 atoms, 168 k-points) on 4 vCPUs (AMD EPYC), summing to 2.2 min.", "r²SCAN single point with band energies, 3 runs (cell with vacuum): from 39 s (36 atoms, 40 k-points, bands at 26 k-points) to 85 s (60 atoms, 16 k-points, bands at 24 k-points) on 16 vCPUs (AMD EPYC), summing to 2.9 min.", "r²SCAN single point with band energies, 2 runs (12 atoms, bands at 1 k-point): 14 s (100 k-points) and 17 s (135 k-points) on 4 vCPUs (AMD EPYC).", "HSE06 single point with band energies (12 atoms, 100 k-points, bands at 5 k-points): 24 s on 16 vCPUs (AMD EPYC).", "HSE06 single point, 3 runs (cell with vacuum): from 42 s (24 atoms, 15 k-points) to 2.1 min (36 atoms, 10 k-points) on 16 vCPUs (AMD EPYC), summing to 3.6 min.", "Together these used 5.4 vCPU-hours.", "These runs were for 3 cuts of its faces together."]}}